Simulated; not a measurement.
{"material": "amorphous Hf₀.₈Sc₀.₂O₁.₉ on InGaSb₂", "family": "amorphous insulators on silicon, germanium and other cubic channels", "design": {"channel": "InGaSb2", "host": "Hf", "guest": "Sc", "share": 0.2, "nitrogen": 0}, "what": "one periodic stack of amorphous Hf₀.₈Sc₀.₂O₁.₉ and InGaSb₂(001), with two interfaces", "formula": "Ga24Hf48In24Sc12O126Sb40", "method": "A stack is periodic, with two abrupt interfaces on InGaSb₂(001), and has no native oxide, interlayer, hydrogen or fixed charge. Both of the channel's faces end in Ga and In. The insulator has just enough extra anions to take the electrons of the faces' cut bonds. The channel is an unstrained, ordered cell of eight atoms, and not a random alloy. The insulator was melted and quenched between the faces by the learned potential PET-MAD, with every mass set to 25 u, under restraints that keep the channel whole, its back bonds free of anions, the anions apart and the film unpolarised. Then r²SCAN relaxed it for up to about eight steps at one k-point, with the channel's inner planes held, and lined up the two sides by the potentials at their atoms. The insulator's edges are medians over 6 cells of the glass alone, which PET-MAD quenched and r²SCAN relaxed. They are from PBE0 with 1/ε∞ of exact exchange, in one snapshot of PET-MAD's zero-point and 300 K vibrations. The channel's edges are HSE06's at r²SCAN's lattice, with the valence edge raised as spin–orbit coupling raises r²SCAN's. The code is our DFT code, but for the channel's lattice and spin–orbit shift and the glass's ε∞, which are VASP's.", "check_against_measurements": {"summary": "This method failed its check, against internal photoemission from one group on 12 channels and photoemission from seven groups on silicon. Between channels, a change in the insulator's conduction edge over the channel's valence edge was 0.68 eV off (root mean square), where 0.5 was allowed and predicting no change gives 0.70. A change of insulator was 0.69 eV off for electrons, against 0.64, and 0.87 for holes, against 0.92. Without silica, both were about twice as far off as predicting no change. Against internal photoemission, the conduction edges of insulators other than silica lay 0.5 eV too low on silicon, on average, and 0.5 eV too high on germanium. Barriers for holes were 0.7 eV too high on average, and Al₂O₃'s and HfO₂'s on silicon 0.9 to 2.3 eV too high. Nine of the alloy channels weren't compared, SiGe among them. The channel's gap, which the barrier for electrons subtracts, is unchecked, as are the density, the permittivity and the bonds.", "properties": {}}, "caveats": ["The potential feels no long-range field, and it sets where the ions near the interface end up, and so the interface's dipole. Melting eight pairs again in r²SCAN moved their mean barriers by up to 0.7 eV, and the standard errors leave that out.", "A stack has a gap if r²SCAN gives it over 0.3 eV at its one k-point. The others are averaged in, and the mean is unsound if they are the majority.", "By our own rule, a cell is partly crystallised if its cations' strongest Bragg peak is over half a perfect crystal's. Glassy ones have 0.15 to 0.4 of it, and some lie between.", "The hybrid's gaps of these glasses can miss those of real films by about 2 eV either way. Silica's is 9.9 eV against a measured 8.9 (Afanas'ev and Stesmans, 2000)."], "caution": "Some of these results are doubtful; see the notes after them.", "this_stack": {"electron_barrier_ev": 2.872, "hole_barrier_ev": 3.242, "r2scan_gap_at_one_k_point_ev": 0.954}, "mean_of_all_stacks": {"electron_barrier_ev": 2.948, "hole_barrier_ev": 3.164, "percent_with_a_gap": 100.0}, "partly_crystallised": false, "strongest_bragg_peak_of_the_cations": 0.202, "mean_atom_of_the_channel_faces": {"bonds_to_insulator_anions": 2.375, "bonds_to_insulator_cations": 0.0, "bonds_along_the_face": 0.0, "share_with_under_four_bonds": 0.062}, "largest_force_left_ev_angstrom": 0.492, "quench_ps": 14.1, "structure_from_learned_potential": {"lattice_angstrom": [[12.697, 0.0, 0.0], [0.0, 12.697, 0.0], [0.0, 0.0, 34.256]], "sites_fractional": [["Ga", 0.037, 0.034, 0.4586], ["In", 0.2386, 0.2318, 0.4747], ["Ga", 0.0281, 0.5443, 0.4517], ["In", 0.2304, 0.7501, 0.4605], ["Ga", 0.5436, 0.0224, 0.4654], ["In", 0.7437, 0.244, 0.4646], ["Ga", 0.5235, 0.5059, 0.4649], ["In", 0.7126, 0.7366, 0.4792], ["Sb", 0.129, 0.3766, 0.4197], ["Sb", 0.3929, 0.1333, 0.4233], ["Sb", 0.1173, 0.8833, 0.4107], ["Sb", 0.3824, 0.6219, 0.421], ["Sb", 0.6232, 0.3776, 0.4164], ["Sb", 0.8839, 0.1319, 0.4146], ["Sb", 0.6244, 0.8714, 0.4205], ["Sb", 0.8714, 0.6457, 0.4176], ["Ga", 0.0038, 0.2582, 0.3718], ["In", 0.2613, 0.0102, 0.3711], ["Ga", 0.9959, 0.7507, 0.3695], ["In", 0.2531, 0.5011, 0.3711], ["Ga", 0.4999, 0.2534, 0.3715], ["In", 0.7531, 0.0005, 0.3714], ["Ga", 0.4988, 0.7483, 0.3733], ["In", 0.7583, 0.508, 0.3706], ["Sb", 0.1164, 0.125, 0.3243], ["Sb", 0.3836, 0.375, 0.3243], ["Sb", 0.1164, 0.625, 0.3243], ["Sb", 0.3836, 0.875, 0.3243], ["Sb", 0.6164, 0.125, 0.3243], ["Sb", 0.8836, 0.375, 0.3243], ["Sb", 0.6164, 0.625, 0.3243], ["Sb", 0.8836, 0.875, 0.3243], ["Ga", 0.0, 0.0, 0.278], ["In", 0.25, 0.25, 0.278], ["Ga", 0.0, 0.5, 0.278], ["In", 0.25, 0.75, 0.278], ["Ga", 0.5, 0.0, 0.278], ["In", 0.75, 0.25, 0.278], ["Ga", 0.5, 0.5, 0.278], ["In", 0.75, 0.75, 0.278], ["Sb", 0.1164, 0.375, 0.2317], ["Sb", 0.3836, 0.125, 0.2317], ["Sb", 0.1164, 0.875, 0.2317], ["Sb", 0.3836, 0.625, 0.2317], ["Sb", 0.6164, 0.375, 0.2317], ["Sb", 0.8836, 0.125, 0.2317], ["Sb", 0.6164, 0.875, 0.2317], ["Sb", 0.8836, 0.625, 0.2317], ["Ga", 0.0, 0.25, 0.1853], ["In", 0.25, 0.0, 0.1853], ["Ga", 0.0, 0.75, 0.1853], ["In", 0.25, 0.5, 0.1853], ["Ga", 0.5, 0.25, 0.1853], ["In", 0.75, 0.0, 0.1853], ["Ga", 0.5, 0.75, 0.1853], ["In", 0.75, 0.5, 0.1853], ["Sb", 0.1164, 0.125, 0.139], ["Sb", 0.3836, 0.375, 0.139], ["Sb", 0.1164, 0.625, 0.139], ["Sb", 0.3836, 0.875, 0.139], ["Sb", 0.6164, 0.125, 0.139], ["Sb", 0.8836, 0.375, 0.139], ["Sb", 0.6164, 0.625, 0.139], ["Sb", 0.8836, 0.875, 0.139], ["Ga", 0.002, 0.0052, 0.09], ["In", 0.2438, 0.252, 0.0905], ["Ga", 0.0007, 0.497, 0.0947], ["In", 0.2479, 0.7546, 0.0936], ["Ga", 0.5104, 0.9951, 0.0915], ["In", 0.7518, 0.2458, 0.0891], ["Ga", 0.5065, 0.4933, 0.0928], ["In", 0.7513, 0.7516, 0.0918], ["Sb", 0.1027, 0.3792, 0.0428], ["Sb", 0.3891, 0.1255, 0.0486], ["Sb", 0.1386, 0.8923, 0.0449], ["Sb", 0.382, 0.6199, 0.0514], ["Sb", 0.616, 0.3744, 0.0432], ["Sb", 0.8934, 0.1346, 0.0376], ["Sb", 0.6162, 0.8633, 0.0415], ["Sb", 0.8961, 0.6248, 0.0497], ["Ga", 0.965, 0.3053, 0.9878], ["In", 0.3213, 0.9665, 0.9973], ["Ga", 0.0469, 0.7343, 0.0101], ["In", 0.2304, 0.5265, 0.0043], ["Ga", 0.47, 0.2694, 1.0], ["In", 0.7778, 0.9718, 0.0003], ["Ga", 0.489, 0.71, 0.9958], ["In", 0.7435, 0.5201, 0.0025], ["O", 0.6006, 0.778, 0.5309], ["O", 0.8291, 0.6894, 0.5179], ["O", 0.4628, 0.7803, 0.8606], ["O", 0.6565, 0.2772, 0.5169], ["O", 0.698, 0.2299, 0.6584], ["O", 0.8492, 0.1257, 0.8156], ["O", 0.0639, 0.4616, 0.6588], ["O", 0.5061, 0.183, 0.9597], ["Hf", 0.5191, 0.8963, 0.5566], ["O", 0.2658, 0.6448, 0.8695], ["O", 0.9855, 0.8142, 0.547], ["Hf", 0.6739, 0.5302, 0.6464], ["O", 0.8666, 0.5563, 0.8758], ["Hf", 0.9774, 0.869, 0.9281], ["Hf", 0.2488, 0.9825, 0.6158], ["Hf", 0.344, 0.4078, 0.9264], ["O", 0.9455, 0.022, 0.5046], ["O", 0.4963, 0.4629, 0.5189], ["O", 0.5628, 0.7589, 0.7675], ["O", 0.5943, 0.6175, 0.4883], ["O", 0.6212, 0.7764, 0.9225], ["O", 0.4278, 0.8477, 0.9782], ["O", 0.9087, 0.3375, 0.8046], ["Hf", 0.0046, 0.6099, 0.7167], ["O", 0.4658, 0.3889, 0.7411], ["Hf", 0.5723, 0.7037, 0.712], ["O", 0.3279, 0.0077, 0.6662], ["O", 0.0417, 0.9475, 0.8813], ["Hf", 0.5945, 0.3578, 0.7745], ["Hf", 0.5906, 0.5984, 0.926], ["Hf", 0.221, 0.426, 0.6514], ["O", 0.8753, 0.2921, 0.5034], ["Sc", 0.0252, 0.3214, 0.699], ["Hf", 0.5463, 0.1435, 0.8252], ["O", 0.3782, 0.3457, 0.6564], ["O", 0.7317, 0.4037, 0.8609], ["Hf", 0.5502, 0.8466, 0.8135], ["O", 0.1205, 0.9239, 0.6406], ["O", 0.771, 0.9923, 0.8744], ["Hf", 0.515, 0.6399, 0.5421], ["O", 0.482, 0.1703, 0.6666], ["Sc", 0.9916, 0.6773, 0.846], ["O", 0.433, 0.6007, 0.7283], ["Hf", 0.2982, 0.9698, 0.5225], ["Hf", 0.807, 0.2743, 0.6181], ["O", 0.0917, 0.2875, 0.8443], ["O", 0.6404, 0.6036, 0.8695], ["O", 0.181, 0.9323, 0.7772], ["Hf", 0.754, 0.564, 0.8347], ["O", 0.5215, 0.9773, 0.9072], ["Sc", 0.3054, 0.0256, 0.801], ["Hf", 0.3545, 0.4281, 0.5575], ["Sc", 0.9289, 0.6328, 0.9285], ["O", 0.7071, 0.4894, 0.7841], ["O", 0.6272, 0.9984, 0.5695], ["Hf", 0.8144, 0.2672, 0.8376], ["Hf", 0.4682, 0.8337, 0.9195], ["O", 0.9566, 0.4584, 0.7274], ["O", 0.526, 0.4025, 0.8248], ["O", 0.8346, 0.9249, 0.9459], ["O", 0.6173, 0.2255, 0.586], ["O", 0.0798, 0.167, 0.48], ["O", 0.4589, 0.7531, 0.5836], ["O", 0.8798, 0.7711, 0.8933], ["O", 0.8542, 0.6766, 0.8127], ["O", 0.0112, 0.662, 0.6617], ["Sc", 0.1885, 0.225, 0.5651], ["Sc", 0.7739, 0.6056, 0.5609], ["O", 0.767, 0.4576, 0.5393], ["O", 0.0943, 0.6639, 0.4771], ["O", 0.3716, 0.3649, 0.9802], ["Hf", 0.2433, 0.2378, 0.858], ["O", 0.2301, 0.9334, 0.8489], ["O", 0.499, 0.2094, 0.776], ["O", 0.8193, 0.4745, 0.6695], ["O", 0.8273, 0.1727, 0.5695], ["O", 0.6075, 0.6195, 0.9854], ["O", 0.0644, 0.098, 0.5645], ["O", 0.2943, 0.822, 0.9075], ["O", 0.0925, 0.7792, 0.8181], ["O", 0.239, 0.382, 0.5953], ["O", 0.1498, 0.9576, 0.4949], ["Hf", 0.0103, 0.6678, 0.5299], ["Sc", 0.3106, 0.1988, 0.6637], ["O", 0.3096, 0.8015, 0.5119], ["O", 0.691, 0.3948, 0.6101], ["O", 0.3951, 0.8904, 0.8063], ["Hf", 0.0652, 0.9478, 0.8227], ["O", 0.2668, 0.7712, 0.6245], ["O", 0.8434, 0.3733, 0.972], ["O", 0.155, 0.6233, 0.737], ["O", 0.2773, 0.2129, 0.802], ["O", 0.4037, 0.1018, 0.848], ["O", 0.055, 0.276, 0.9468], ["O", 0.186, 0.1229, 0.8871], ["Hf", 0.2001, 0.9771, 0.9061], ["Hf", 0.2902, 0.3156, 0.756], ["O", 0.451, 0.6732, 0.9405], ["O", 0.2138, 0.3944, 0.8857], ["O", 0.8927, 0.3073, 0.8895], ["O", 0.7243, 0.3353, 0.7343], ["O", 0.6136, 0.5661, 0.5763], ["Hf", 0.5497, 0.2853, 0.6364], ["O", 0.0715, 0.0945, 0.8047], ["Hf", 0.9244, 0.4111, 0.5396], ["O", 0.2329, 0.82, 0.709], ["O", 0.3258, 0.0307, 0.9387], ["O", 0.6753, 0.8086, 0.6951], ["O", 0.9385, 0.5696, 0.5716], ["Sc", 0.4048, 0.6931, 0.6381], ["Hf", 0.053, 0.9489, 0.5412], ["O", 0.9172, 0.9009, 0.8087], ["O", 0.6528, 0.1201, 0.731], ["O", 0.9871, 0.4819, 0.9257], ["O", 0.6695, 0.2488, 0.8128], ["O", 0.9376, 0.2211, 0.7368], ["O", 0.7872, 0.5809, 0.9459], ["Hf", 0.4498, 0.1196, 0.9128], ["O", 0.1165, 0.9162, 0.9503], ["Sc", 0.8636, 0.778, 0.7677], ["O", 0.3402, 0.2056, 0.7208], ["O", 0.5325, 0.6082, 0.6574], ["O", 0.3776, 0.0233, 0.7493], ["O", 0.7555, 0.9029, 0.7633], ["O", 0.7891, 0.6165, 0.6198], ["Hf", 0.0246, 0.2355, 0.7875], ["O", 0.068, 0.5499, 0.8358], ["O", 0.6575, 0.0896, 0.4894], ["O", 0.2831, 0.7037, 0.7906], ["Hf", 0.7819, 0.9852, 0.8172], ["Hf", 0.6912, 0.9579, 0.7139], ["Hf", 0.3719, 0.9108, 0.7068], ["Hf", 0.4398, 0.474, 0.689], ["O", 0.2561, 0.5348, 0.9425], ["O", 0.3633, 0.2646, 0.8993], ["O", 0.4466, 0.7833, 0.6844], ["O", 0.4783, 0.37, 0.5868], ["Hf", 0.7923, 0.1936, 0.7071], ["O", 0.4709, 0.4748, 0.9047], ["O", 0.13, 0.3056, 0.7517], ["Hf", 0.0443, 0.3547, 0.8988], ["Hf", 0.621, 0.391, 0.5543], ["O", 0.2797, 0.3306, 0.5227], ["Hf", 0.7924, 0.4836, 0.7307], ["O", 0.1961, 0.9071, 0.565], ["O", 0.6711, 0.5727, 0.707], ["O", 0.0097, 0.7685, 0.7404], ["O", 0.3795, 0.9592, 0.5767], ["O", 0.0472, 0.3016, 0.5477], ["O", 0.0712, 0.7078, 0.9042], ["Hf", 0.7421, 0.852, 0.8954], ["Sc", 0.2686, 0.735, 0.5642], ["O", 0.2469, 0.1393, 0.6112], ["O", 0.1724, 0.2846, 0.672], ["Hf", 0.577, 0.3739, 0.8771], ["O", 0.9062, 0.3908, 0.6005], ["O", 0.5279, 0.9717, 0.7074], ["Sc", 0.2086, 0.5145, 0.8435], ["O", 0.6076, 0.004, 0.8108], ["O", 0.5663, 0.2138, 0.8798], ["Hf", 0.9317, 0.5324, 0.6306], ["Hf", 0.1572, 0.7836, 0.7614], ["O", 0.6918, 0.8282, 0.8405], ["Hf", 0.8127, 0.4354, 0.9166], ["O", 0.6529, 0.4393, 0.9276], ["O", 0.2836, 0.4586, 0.7947], ["O", 0.327, 0.5536, 0.6514], ["O", 0.4613, 0.9658, 0.5068], ["Sc", 0.1406, 0.7857, 0.6589], ["Hf", 0.2978, 0.5718, 0.7546], ["Hf", 0.9703, 0.1752, 0.5249], ["O", 0.8578, 0.6371, 0.7362], ["O", 0.9858, 0.5106, 0.5023], ["O", 0.5756, 0.4097, 0.6701], ["O", 0.806, 0.0413, 0.6921], ["O", 0.9572, 0.7518, 0.9681], ["Hf", 0.2155, 0.6849, 0.9252], ["O", 0.1404, 0.6595, 0.56], ["O", 0.267, 0.1238, 0.526], ["Hf", 0.4919, 0.124, 0.7236], ["O", 0.1608, 0.6741, 0.9832], ["Hf", 0.6824, 0.1322, 0.5473], ["Hf", 0.3096, 0.7902, 0.8424], ["O", 0.3609, 0.5891, 0.5555], ["O", 0.9009, 0.2546, 0.6641], ["O", 0.2787, 0.4476, 0.7149]]}, "structure_after_r2scan": {"lattice_angstrom": [[12.697, 0.0, 0.0], [0.0, 12.697, 0.0], [0.0, 0.0, 34.256]], "sites_fractional": [["Ga", 0.0326, 0.0272, 0.4588], ["In", 0.2315, 0.2303, 0.4756], ["Ga", 0.0209, 0.5413, 0.4512], ["In", 0.2244, 0.7437, 0.461], ["Ga", 0.5292, 0.0188, 0.4652], ["In", 0.7336, 0.2381, 0.464], ["Ga", 0.5163, 0.503, 0.4654], ["In", 0.7011, 0.7337, 0.4788], ["Sb", 0.1223, 0.3745, 0.4205], ["Sb", 0.3861, 0.1344, 0.4236], ["Sb", 0.1147, 0.8789, 0.4112], ["Sb", 0.3787, 0.62, 0.4217], ["Sb", 0.6182, 0.3763, 0.4168], ["Sb", 0.8802, 0.1284, 0.4153], ["Sb", 0.6153, 0.8695, 0.4209], ["Sb", 0.8679, 0.6471, 0.4173], ["Ga", 0.9999, 0.2552, 0.3717], ["In", 0.2588, 0.0075, 0.3715], ["Ga", 0.9943, 0.7486, 0.3688], ["In", 0.2497, 0.4971, 0.3716], ["Ga", 0.4977, 0.252, 0.3714], ["In", 0.7494, 0.9962, 0.372], ["Ga", 0.4958, 0.7459, 0.3729], ["In", 0.7559, 0.5057, 0.371], ["Sb", 0.1164, 0.125, 0.3243], ["Sb", 0.3836, 0.375, 0.3243], ["Sb", 0.1164, 0.625, 0.3243], ["Sb", 0.3836, 0.875, 0.3243], ["Sb", 0.6164, 0.125, 0.3243], ["Sb", 0.8836, 0.375, 0.3243], ["Sb", 0.6164, 0.625, 0.3243], ["Sb", 0.8836, 0.875, 0.3243], ["Ga", 0.0, 0.0, 0.278], ["In", 0.25, 0.25, 0.278], ["Ga", 0.0, 0.5, 0.278], ["In", 0.25, 0.75, 0.278], ["Ga", 0.5, 0.0, 0.278], ["In", 0.75, 0.25, 0.278], ["Ga", 0.5, 0.5, 0.278], ["In", 0.75, 0.75, 0.278], ["Sb", 0.1164, 0.375, 0.2317], ["Sb", 0.3836, 0.125, 0.2317], ["Sb", 0.1164, 0.875, 0.2317], ["Sb", 0.3836, 0.625, 0.2317], ["Sb", 0.6164, 0.375, 0.2317], ["Sb", 0.8836, 0.125, 0.2317], ["Sb", 0.6164, 0.875, 0.2317], ["Sb", 0.8836, 0.625, 0.2317], ["Ga", 0.0, 0.25, 0.1853], ["In", 0.25, 0.0, 0.1853], ["Ga", 0.0, 0.75, 0.1853], ["In", 0.25, 0.5, 0.1853], ["Ga", 0.5, 0.25, 0.1853], ["In", 0.75, 0.0, 0.1853], ["Ga", 0.5, 0.75, 0.1853], ["In", 0.75, 0.5, 0.1853], ["Sb", 0.1164, 0.125, 0.139], ["Sb", 0.3836, 0.375, 0.139], ["Sb", 0.1164, 0.625, 0.139], ["Sb", 0.3836, 0.875, 0.139], ["Sb", 0.6164, 0.125, 0.139], ["Sb", 0.8836, 0.375, 0.139], ["Sb", 0.6164, 0.625, 0.139], ["Sb", 0.8836, 0.875, 0.139], ["Ga", 0.9961, 0.0056, 0.0914], ["In", 0.2429, 0.2483, 0.0899], ["Ga", 0.0027, 0.4922, 0.0947], ["In", 0.2493, 0.7522, 0.0942], ["Ga", 0.5094, 0.996, 0.0924], ["In", 0.7559, 0.239, 0.0881], ["Ga", 0.5075, 0.4903, 0.0933], ["In", 0.7498, 0.7542, 0.0925], ["Sb", 0.0941, 0.3708, 0.04], ["Sb", 0.3846, 0.1184, 0.0478], ["Sb", 0.1332, 0.8878, 0.0464], ["Sb", 0.3796, 0.6133, 0.0521], ["Sb", 0.6092, 0.3658, 0.0424], ["Sb", 0.9018, 0.1291, 0.0378], ["Sb", 0.6108, 0.8639, 0.0423], ["Sb", 0.8959, 0.6233, 0.0522], ["Ga", 0.9818, 0.3487, 0.9721], ["In", 0.3068, 0.9583, 0.9979], ["Ga", 0.0482, 0.7253, 0.0121], ["In", 0.2395, 0.5053, 0.0049], ["Ga", 0.4511, 0.2687, 0.9997], ["In", 0.7769, 0.9704, 0.003], ["Ga", 0.4855, 0.7124, 0.9993], ["In", 0.7301, 0.5302, 0.0111], ["O", 0.5878, 0.7718, 0.5312], ["O", 0.8187, 0.6858, 0.5168], ["O", 0.4656, 0.773, 0.8619], ["O", 0.6467, 0.2736, 0.5163], ["O", 0.6833, 0.2192, 0.6552], ["O", 0.8451, 0.1218, 0.8144], ["O", 0.0501, 0.4602, 0.6627], ["O", 0.4786, 0.1872, 0.9569], ["Hf", 0.5076, 0.8904, 0.5569], ["O", 0.2633, 0.6289, 0.8721], ["O", 0.9741, 0.8107, 0.5459], ["Hf", 0.6608, 0.5217, 0.6449], ["O", 0.8619, 0.535, 0.8789], ["Hf", 0.9701, 0.8534, 0.9312], ["Hf", 0.2391, 0.9698, 0.6184], ["Hf", 0.2938, 0.3689, 0.9269], ["O", 0.9368, 0.0192, 0.5041], ["O", 0.4836, 0.46, 0.519], ["O", 0.5617, 0.7429, 0.7685], ["O", 0.5907, 0.6096, 0.4903], ["O", 0.6214, 0.779, 0.924], ["O", 0.4193, 0.842, 0.9792], ["O", 0.882, 0.33, 0.8053], ["Hf", 0.992, 0.5932, 0.714], ["O", 0.4742, 0.3855, 0.7383], ["Hf", 0.5601, 0.6924, 0.7123], ["O", 0.3154, 0.9949, 0.6697], ["O", 0.0334, 0.9134, 0.8818], ["Hf", 0.5865, 0.3473, 0.7753], ["Hf", 0.6038, 0.6064, 0.9307], ["Hf", 0.2066, 0.419, 0.6533], ["O", 0.8655, 0.2886, 0.5023], ["Sc", 0.0055, 0.3089, 0.6996], ["Hf", 0.5308, 0.1309, 0.8249], ["O", 0.365, 0.3357, 0.6564], ["O", 0.7132, 0.3915, 0.8644], ["Hf", 0.5475, 0.8348, 0.8134], ["O", 0.1082, 0.9163, 0.643], ["O", 0.7612, 0.9941, 0.8734], ["Hf", 0.5027, 0.6344, 0.5429], ["O", 0.4674, 0.1608, 0.6678], ["Sc", 0.9755, 0.6591, 0.8515], ["O", 0.4185, 0.5907, 0.728], ["Hf", 0.2864, 0.9662, 0.5242], ["Hf", 0.7978, 0.2697, 0.6172], ["O", 0.0533, 0.2674, 0.8436], ["O", 0.6389, 0.6016, 0.8718], ["O", 0.167, 0.9099, 0.7791], ["Hf", 0.7445, 0.5451, 0.8372], ["O", 0.5076, 0.971, 0.9096], ["Sc", 0.2972, 0.9987, 0.804], ["Hf", 0.3401, 0.4247, 0.5592], ["Sc", 0.9135, 0.6215, 0.9338], ["O", 0.6992, 0.4794, 0.7849], ["O", 0.6163, 0.9917, 0.5686], ["Hf", 0.7981, 0.2588, 0.8415], ["Hf", 0.463, 0.8259, 0.9217], ["O", 0.9404, 0.4434, 0.7281], ["O", 0.52, 0.4044, 0.8242], ["O", 0.8296, 0.918, 0.9463], ["O", 0.5902, 0.2161, 0.5831], ["O", 0.0737, 0.1633, 0.479], ["O", 0.4476, 0.7465, 0.585], ["O", 0.869, 0.757, 0.8956], ["O", 0.8454, 0.6581, 0.8158], ["O", 0.9967, 0.6555, 0.6601], ["Sc", 0.1767, 0.218, 0.5665], ["Sc", 0.7599, 0.6021, 0.5593], ["O", 0.7546, 0.4536, 0.5387], ["O", 0.0875, 0.6593, 0.4774], ["O", 0.3414, 0.3571, 0.9829], ["Hf", 0.1999, 0.2138, 0.8568], ["O", 0.2218, 0.8923, 0.8483], ["O", 0.4864, 0.2014, 0.7767], ["O", 0.8076, 0.4695, 0.6687], ["O", 0.8116, 0.1709, 0.5694], ["O", 0.6101, 0.6325, 0.9908], ["O", 0.0512, 0.0976, 0.5646], ["O", 0.2928, 0.8026, 0.9092], ["O", 0.0566, 0.7542, 0.8151], ["O", 0.2252, 0.3754, 0.5971], ["O", 0.1387, 0.9544, 0.4962], ["Hf", 0.9989, 0.664, 0.5291], ["Sc", 0.296, 0.1906, 0.6648], ["O", 0.2968, 0.7976, 0.513], ["O", 0.6813, 0.3846, 0.6081], ["O", 0.3877, 0.8603, 0.802], ["Hf", 0.0551, 0.9309, 0.8238], ["O", 0.2544, 0.7699, 0.6261], ["O", 0.8343, 0.3459, 0.9698], ["O", 0.1401, 0.6046, 0.7362], ["O", 0.2586, 0.2001, 0.8041], ["O", 0.3954, 0.0696, 0.8461], ["O", 0.0847, 0.3132, 0.9335], ["O", 0.1641, 0.0751, 0.875], ["Hf", 0.1931, 0.9458, 0.9053], ["Hf", 0.2529, 0.2972, 0.7572], ["O", 0.4579, 0.6638, 0.9426], ["O", 0.198, 0.3804, 0.8748], ["O", 0.8817, 0.3099, 0.8903], ["O", 0.7108, 0.3258, 0.7333], ["O", 0.6015, 0.5608, 0.5773], ["Hf", 0.5343, 0.2732, 0.6348], ["O", 0.0531, 0.0751, 0.8027], ["Hf", 0.9127, 0.4077, 0.5384], ["O", 0.2199, 0.8035, 0.7114], ["O", 0.3061, 0.0165, 0.9383], ["O", 0.6575, 0.8003, 0.6935], ["O", 0.9254, 0.566, 0.5704], ["Sc", 0.391, 0.6859, 0.6394], ["Hf", 0.0401, 0.9464, 0.5421], ["O", 0.9049, 0.8943, 0.8096], ["O", 0.6369, 0.1115, 0.731], ["O", 0.9635, 0.4735, 0.9365], ["O", 0.6567, 0.2341, 0.8154], ["O", 0.9114, 0.2035, 0.7355], ["O", 0.7677, 0.5713, 0.9487], ["Hf", 0.4267, 0.1097, 0.9126], ["O", 0.1115, 0.8946, 0.9515], ["Sc", 0.8611, 0.7632, 0.7704], ["O", 0.3244, 0.1982, 0.7224], ["O", 0.5191, 0.5992, 0.6574], ["O", 0.3598, 0.0155, 0.7518], ["O", 0.7489, 0.89, 0.7629], ["O", 0.7766, 0.6087, 0.6184], ["Hf", 0.9852, 0.2094, 0.7876], ["O", 0.0592, 0.5195, 0.8494], ["O", 0.6439, 0.0856, 0.4889], ["O", 0.262, 0.6734, 0.7948], ["Hf", 0.7719, 0.9788, 0.8164], ["Hf", 0.6759, 0.9452, 0.715], ["Hf", 0.3566, 0.8982, 0.7106], ["Hf", 0.4317, 0.4619, 0.6887], ["O", 0.2328, 0.5152, 0.9412], ["O", 0.3075, 0.2223, 0.9021], ["O", 0.4328, 0.7738, 0.6864], ["O", 0.4652, 0.3696, 0.5876], ["Hf", 0.7701, 0.1817, 0.7049], ["O", 0.4165, 0.4222, 0.9007], ["O", 0.0986, 0.2834, 0.7532], ["Hf", 0.0251, 0.3844, 0.8851], ["Hf", 0.6075, 0.3854, 0.5534], ["O", 0.2698, 0.3264, 0.524], ["Hf", 0.7788, 0.4742, 0.7309], ["O", 0.1823, 0.9049, 0.5664], ["O", 0.6588, 0.5632, 0.7061], ["O", 0.9995, 0.7544, 0.7372], ["O", 0.3672, 0.9504, 0.5779], ["O", 0.038, 0.2993, 0.5462], ["O", 0.0591, 0.6877, 0.9072], ["Hf", 0.7393, 0.8524, 0.8962], ["Sc", 0.2558, 0.7309, 0.5652], ["O", 0.2353, 0.1277, 0.613], ["O", 0.157, 0.2771, 0.6739], ["Hf", 0.5481, 0.3686, 0.8781], ["O", 0.8982, 0.3858, 0.5998], ["O", 0.5118, 0.9602, 0.7117], ["Sc", 0.2119, 0.5081, 0.8415], ["O", 0.5977, 0.9932, 0.8091], ["O", 0.5314, 0.2094, 0.8782], ["Hf", 0.9171, 0.5288, 0.629], ["Hf", 0.1409, 0.7625, 0.763], ["O", 0.6901, 0.8258, 0.8408], ["Hf", 0.7903, 0.4217, 0.9214], ["O", 0.6235, 0.4418, 0.9276], ["O", 0.2673, 0.4393, 0.7919], ["O", 0.3112, 0.5465, 0.6529], ["O", 0.4486, 0.9609, 0.5074], ["Sc", 0.1256, 0.7779, 0.6611], ["Hf", 0.2844, 0.5545, 0.7527], ["Hf", 0.9633, 0.1734, 0.5225], ["O", 0.8487, 0.6247, 0.7374], ["O", 0.9736, 0.5074, 0.5012], ["O", 0.5643, 0.4009, 0.6662], ["O", 0.7854, 0.0292, 0.6905], ["O", 0.9499, 0.7384, 0.9716], ["Hf", 0.2042, 0.6677, 0.928], ["O", 0.1267, 0.6562, 0.5608], ["O", 0.2563, 0.1203, 0.5271], ["Hf", 0.4745, 0.1147, 0.7249], ["O", 0.1619, 0.6651, 0.9854], ["Hf", 0.6683, 0.1273, 0.5466], ["Hf", 0.3141, 0.7643, 0.844], ["O", 0.3476, 0.5854, 0.5568], ["O", 0.8864, 0.2475, 0.664], ["O", 0.2684, 0.43, 0.7151]]}, "definitions": "The barrier for holes is the channel's valence edge less the insulator's, and that for electrons is the insulator's conduction edge less the channel's. By our own rule, the glass's valence edge passes over one filled level for every 20 anions, which in oxides usually puts it 0.2 to 0.7 eV under the highest, and with nitrogen can put it further. Its conduction edge passes over up to as many empty levels that are spread over fewer than ten atoms.", "notes_on_the_results": {"caveats": ["The channel has next to no gap in this calculation, and any that the real one has would lower the barrier for electrons."]}, "run_times": ["r²SCAN and HSE06 on the channel's crystal in our DFT code (8 atoms): 296 s on 16 vCPUs (Intel Xeon).", "melt, quench and vibrations of the glass with PET-MAD, 6 runs (87 atoms): 2,039 to 2,196 s each on 4 vCPUs (AMD EPYC).", "r²SCAN relaxation of the glass in our DFT code, 6 runs (87 atoms): 123 to 295 s each on 16 vCPUs (AMD EPYC, Intel Xeon).", "levels of the glass in our DFT code, once with HSE06 and twice with dielectric-dependent PBE0, 6 runs (87 atoms): 292 to 955 s each on 16 vCPUs (AMD EPYC, Intel Xeon).", "melt and quench of the insulator on the channel with PET-MAD, 10 runs (274 atoms): 1,063 to 1,516 s each on 16 vCPUs (AMD EPYC, Intel Xeon).", "r²SCAN relaxation of the stack in our DFT code, 10 runs (274 atoms): 603 to 1,373 s each on 16 vCPUs (AMD EPYC, Intel Xeon)."]}